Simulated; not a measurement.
{"formula": "PbHfO3", "space_group": "Pbam", "property": "the elastic constants, and the bulk, shear and Young's moduli", "method": {"name": "small strains, starting from the crystal as relaxed in revTPSS", "program": "VASP 6.6.1", "run_in": "revTPSS", "as_run": ["VASP strained the relaxed crystal, in revTPSS."], "in_general": "The cell is strained slightly along each independent direction, its atoms are relaxed, and the elastic constants are read from the stresses, in the ground state's own method and magnetic order. The moduli are Hill's means for a dense polycrystal at 0 K. They say how a perfect crystal gives at first, and nothing of when it yields or breaks. Our DFT code, VASP or ABINIT gives the forces and stresses, and our own scripts fit the constants to them. Outside our DFT code they also relax the atoms, and they correct VASP's stress for its cutoff."}, "notes": ["VASP strained the relaxed crystal, in revTPSS."], "values": {"bulk_modulus_in_GPa": 136, "shear_modulus_in_GPa": 77, "Young's_modulus_in_GPa": 194}, "structure": {"cell": {"a": 5.857, "b": 11.742, "c": 8.189}, "sites": [["Pb", "4g", 0.2138, 0.1283, 0], ["Pb", "4h", 0.2084, 0.1234, 0.5], ["Hf", "8i", 0.2437, 0.3755, 0.2503], ["O", "4e", 0, 0, 0.2926], ["O", "4f", 0, 0.5, 0.2707], ["O", "4g", 0.2063, 0.9038, 0], ["O", "4h", 0.229, 0.8452, 0.5], ["O", "8i", 0.0265, 0.2397, 0.2207]], "relaxed_in": "revTPSS", "starting_structure": "a measured one from the Crystallography Open Database"}, "notes_on_the_results": {"notes": ["Elastic constants in GPa (atoms relaxed under strains of about 1%, x along a and y in the plane of a and b): C₁₁ = 207, C₁₂ = 98.2, C₁₃ = 60.9, C₂₂ = 275, C₂₃ = 92.7, C₃₃ = 259, C₄₄ = 72.3, C₅₅ = 66.2, C₆₆ = 85.6.", "A polycrystal, by Hill's mean: bulk modulus 136 GPa, shear modulus 76.6 GPa, Young's modulus 194 GPa, Poisson's ratio 0.26."]}, "run_times": {"this_calculation": ["The learned potential PET-OMat, finite-difference Hessian to precondition DFT's relaxation, 7 runs (40 atoms): 10 to 17 s each on 4 vCPUs (AMD EPYC), summing to 1.7 min.", "VASP, revTPSS relaxation in a fixed cell for the elastic constants, 6 runs (40 atoms, 36 k-points): from 13 min (4 steps) to 49 min (9 steps) on 32 vCPUs, summing to 2.2 h.", "VASP, revTPSS relaxation in a fixed cell for the elastic constants (40 atoms, 36 k-points, 2 steps): 14 min on 16 vCPUs (Intel Xeon).", "Together these used 73 vCPU-hours."]}}